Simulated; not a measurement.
{"formula": "PtBi2", "space_group": "Pnnm", "property": "plasma frequency and Fermi velocity", "method": {"name": "r²SCAN+rVV10", "program": "The DFT code and BoltzTraP2 26.3.1", "known_error": "In our tests on 28 metals, its plasma frequencies missed the measured ones by 13% in the median and were mostly too high, most of all in the magnets Fe and FeSn, at 1.7 and 2.6 times the measured."}, "notes": ["BoltzTraP2 interpolated the bands from 1480 irreducible k-points. The sums over the Fermi surface are at 300 K, without spin–orbit coupling. The plasma frequency is Drude's, unscreened. All electrons are taken to have one mean free path λ, which isn't calculated. Correlations that make electrons heavier are left out."], "values": {"plasma_frequency_eV": 4.75, "rms_fermi_velocity_1e5_m_per_s": 7.34, "resistivity_times_mean_free_path_1e-16_ohm_m2": 17.4, "lowest_plasma_frequency_eV": 4.4, "highest_plasma_frequency_eV": 5.03, "resistivity_times_mean_free_path_along_best_axis_1e-16_ohm_m2": 16.2, "resistivity_times_mean_free_path_along_worst_axis_1e-16_ohm_m2": 19.8}, "structure": {"cell": {"a": 5.607, "b": 6.782, "c": 4.174}, "sites": [["Pt", "2a", 0, 0, 0], ["Bi", "4g", 0.2173, 0.3639, 0]], "relaxed_in": "r²SCAN+rVV10", "starting_structure": "a calculated one from the Alexandria database"}, "ground_state": {"method": "r²SCAN+rVV10", "program": "dft", "energy_above_hull_meV_per_atom": 0, "magnetic_order": "none"}, "notes_on_the_results": {"notes": ["The plasma frequency is 5.03 eV along a, 4.79 along c and 4.40 along b, with a root mean square of 4.75. On their own k-mesh, these sums have 0.42 states per eV and atom at the Fermi level.", "The resistivity times λ is 16.2 × 10⁻¹⁶ Ω m² along a, 16.7 along c and 19.8 along b, with a harmonic mean of 17.4."]}, "run_times": {"this_property": ["r²SCAN+rVV10 single point with band energies (6 atoms, 280 k-points, bands at 96 k-points): 14 s on 4 vCPUs (AMD EPYC).", "r²SCAN+rVV10 single point with band energies, 6 runs (6 atoms, 280 k-points): from 7 s (bands at 216 k-points) to 21 s (bands at 1,480 k-points) on 16 vCPUs (AMD EPYC), summing to 80 s.", "BoltzTraP2, band interpolation and Boltzmann transport, 4 runs (6 atoms): from 8 s (5 bands, 96 irreducible k-points) to 17 s (6 bands, 1,480 irreducible k-points) on 4 vCPUs (Intel Xeon), summing to 45 s.", "Together these used 25 vCPU-minutes."]}}